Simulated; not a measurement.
{"formula": "KTlTeSe4", "space_group": "Cm", "property": "electric field gradients and quadrupole couplings", "method": {"name": "r²SCAN+rVV10", "program": "dft", "known_error": "In our tests on 74 crystals, 83 quadrupole couplings of various elements lay typically 10% from the measured ones, and within 25% four times in five, though small ones can be far off."}, "notes": ["The gradients are for atoms at rest. Vzz is the tensor's principal value of largest size. A coupling is the size of eQVzz/h, for the isotope's tabulated quadrupole moment Q (Stone, IAEA, INDC(NDS)-0833, 2021). A site's number counts its element's sites in the structure's order.", "Spin–orbit coupling is left out, which can move the gradients at and beside Tl and Te. In our tests it moved some heavy elements' by next to nothing, and Bi's in Bi₂Se₃ by over half.", "We haven't compared a gradient at Tl with measurement, so the known error doesn't cover it.", "The remaining notes are on the crystal's structure and ground state.", "Without spin–orbit coupling, a narrow gap in r²SCAN+rVV10 of a compound of Sb, Te, Hg or Tl can be too wide as well as too narrow."], "caution": "Some of these results are doubtful; see the notes after them.", "values": {"sites": {"K": {"Vzz_1e21_V_per_m2": -0.85, "asymmetry": 0.46, "Vzz_axis": "at 39° to its shortest bond (to Se)", "isotope": "39K", "quadrupole_coupling_size_MHz": 1.24, "highest_NQR_line_MHz": 0.64}, "Tl": {"Vzz_1e21_V_per_m2": -6.96, "asymmetry": 0.24}, "Te": {"Vzz_1e21_V_per_m2": -101, "asymmetry": 0.02}, "Se1": {"Vzz_1e21_V_per_m2": 46.5, "asymmetry": 0.65}, "Se2": {"Vzz_1e21_V_per_m2": 47.4, "asymmetry": 0.84}}}, "structure": {"cell": {"a": 10.56, "b": 8.381, "c": 5.172, "beta": 116.09}, "sites": [["K", "2a", 0, 0, 0], ["Tl", "2a", 0.3572, 0, 0.6636], ["Te", "2a", 0.6732, 0, 0.3159], ["Se", "4b", 0.0794, 0.2597, 0.5747], ["Se", "4b", 0.2603, 0.2548, 0.0566]], "relaxed_in": "r²SCAN+rVV10", "starting_structure": "a guess, made by putting other elements into another crystal's structure, and relaxing or resizing it with learned potentials"}, "ground_state": {"method": "r²SCAN+rVV10", "program": "dft", "energy_above_hull_meV_per_atom": 1, "magnetic_order": "none"}, "notes_on_the_results": {"notes": ["Where the asymmetry is near 1, Vzz's sign and axis say little."]}, "run_times": {"this_property": ["r²SCAN+rVV10 single point with electric field gradients (7 atoms, 180 k-points): 20 s on 4 vCPUs (AMD EPYC)."]}}